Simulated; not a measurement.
{"formula": "Y4N2Te2S", "space_group": "C2/m", "property": "band gap under pressure", "method": {"name": "r²SCAN, from cells of slightly less and more volume with the shape and atoms relaxed, at 0 K", "program": "dft", "known_error": "In our tests of r²SCAN on nine mostly stiff crystals without moments, the gap's dE/d ln V was on average 1.0 eV from the measured one and its dE/dP 7 meV per GPa, though a soft crystal's error per GPa can be many times that."}, "notes": ["The slopes leave out spin–orbit coupling, which can change them."], "caution": "The crystal's structure or ground state is in some doubt; see the notes after the results.", "values": {"gap_slope_with_pressure_meV_per_GPa": -32.0, "gap_slope_with_log_volume_eV": 2.07, "least_direct_gap_slope_with_log_volume_eV": 1.38, "hydrostatic_bulk_modulus_GPa": 64.7}, "structure": {"cell": {"a": 13.88, "b": 4.023, "c": 10.491, "beta": 131.75}, "sites": [["Y", "4i", 0.2406, 0, 0.3623], ["Y", "4i", 0.4493, 0, 0.1405], ["N", "4i", 0.3482, 0, 0.6412], ["Te", "4i", 0.1548, 0, 0.7596], ["S", "2a", 0, 0, 0]], "relaxed_in": "r²SCAN", "starting_structure": "a calculated one, made by putting other elements into a structure from the Materials Project or the Crystallography Open Database and relaxing it with the learned potential PET-OMat"}, "ground_state": {"method": "r²SCAN", "program": "dft", "energy_above_hull_meV_per_atom": 2, "band_gap_eV": 1.17, "band_gap_with_spin_orbit_eV": 1.12, "magnetic_order": "none"}, "notes_on_the_results": {"notes": ["With 2% less and more volume (steps of 0.02 in ln V), and the shape and atoms relaxed, the pressure changes by +1.33 and −1.26 GPa, which is a bulk modulus of 64.7 GPa. Each 1% of volume changes a by 0.39%, b by 0.26% and c by 0.12%, and the angles too.", "The r²SCAN gap changes by −44 meV when squeezed and by +39 meV when stretched, so dE/d ln V is 2.07 eV and dE/dP is −32.0 meV per GPa.", "The least direct gap changes by −30 meV when squeezed and by +26 meV when stretched, so its dE/d ln V is 1.38 eV and its dE/dP is −21.3 meV per GPa.", "The remaining notes are on the crystal's structure and ground state.", "Without spin–orbit coupling, a narrow gap in r²SCAN of a compound of Sb, Te, Hg or Tl can be too wide as well as too narrow."]}, "run_times": {"this_property": ["r²SCAN relaxation in a fixed cell, 7 runs (9 atoms, 180 k-points): from 11 s (3 steps) to 21 s (5 steps) on 16 vCPUs (AMD EPYC), summing to 1.8 min.", "r²SCAN single point with band energies, 3 runs (9 atoms, 48 k-points, bands at 65 k-points): 14 to 18 s each on 4 vCPUs (AMD EPYC), summing to 50 s.", "Together these used 32 vCPU-minutes."]}}